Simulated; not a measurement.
{"formula": "Pt2Bi3", "space_group": "R-3c", "property": "electric field gradients and quadrupole couplings", "method": {"name": "r²SCAN+rVV10", "program": "dft", "known_error": "These runs use's own PAW data, which differ from the ground state's."}, "notes": ["Spin–orbit coupling is left out, which can move the gradients at and beside Pt and Bi. In our tests it moved some heavy elements' by next to nothing, and Bi's in Bi₂Se₃ by over half.", "We haven't compared a gradient at Pt with measurement, so the known error doesn't cover it."], "caution": "Some of these results are doubtful; see the notes after them.", "structure": {"cell": {"a": 7.241, "c": 16.891}, "sites": [["Pt", "12c", 0, 0, 0.1574], ["Bi", "18e", 0.3261, 0, 0.25]], "relaxed_in": "r²SCAN+rVV10", "starting_structure": "a calculated one from the Alexandria database"}, "values": {"sites": {"Pt": {"Vzz_1e21_V_per_m2": 0.74, "asymmetry": 0.0}, "Bi": {"Vzz_1e21_V_per_m2": 24.8, "asymmetry": 0.68, "Vzz_axis": "at 90° to its shortest bond (to Pt)", "isotope": "209Bi", "quadrupole_coupling_size_MHz": 253, "highest_NQR_line_MHz": 40.5}}}, "ground_state": {"method": "r²SCAN+rVV10", "program": "dft", "energy_above_hull_meV_per_atom": 78, "magnetic_order": "none"}, "notes_on_the_results": {"notes": ["The gradients are for atoms at rest. Vzz is the tensor's principal value of largest size. A coupling is the size of eQVzz/h, for the isotope's tabulated quadrupole moment Q (Stone, IAEA, INDC(NDS)-0833, 2021, and for Bi arXiv:2503.19488).", "By Löwdin's projections in the DFT code, Bi's p orbital along the axis of Vzz holds 1.00 electrons, and the two across it 1.07 each on average. These counts move charge from anions to cations, so they compare only between sites with like neighbours, and to about 0.03 electron. In our tests an imbalance of under 0.2 electron followed the gradient poorly.", "The gradient at Pt is what is left of large parts that cancel.", "At Pt, a coarser mesh of k-points may change the gradient by up to a quarter, or by 0.04 × 10²¹ V/m² where it is small."]}, "run_times": {"this_property": ["r²SCAN+rVV10 single point with electric field gradients (10 atoms, 12×12×12 k-mesh): 2.1 min on 4 vCPUs (Intel Xeon).", "r²SCAN+rVV10 single point with electric field gradients on a coarser k-mesh as a check (10 atoms, 9×9×9 k-mesh): 58 s on 4 vCPUs (Intel Xeon).", "r²SCAN+rVV10 single point (10 atoms, 7×7×7 k-mesh): 37 s on 4 vCPUs (Intel Xeon).", "Together these used 15 vCPU-minutes."]}}